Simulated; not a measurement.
{"formula": "Ag5In2F12", "space_group": "C2/m", "property": "magnetic ordering temperature, exchange couplings and magnons", "method": {"name": "r²SCAN fit to collinear orders' energies, with a classical Monte Carlo", "program": "The DFT code and UppASD 6.0.2", "known_error": "Our tests had too few crystals with such spins to give its error."}, "notes": ["These values belong to the calculated collinear order, which may well not be the real one, and another order would have others.", "The couplings are from the energies of collinear orders, with the relaxed crystal held. 10 runs were made, in cells of up to 38 atoms. The k-meshes have 36 to 48 points.", "The model leaves out anisotropy, which can hold a collinear order against a small gain.", "The Curie–Weiss temperature is much rougher than an ordering temperature, and can have the wrong sign where couplings compete.", "A coupling's neighbours are the number of such pairs that an atom of its first site has, on average.", "With the same couplings, quantum spins S would have mean-field and Curie–Weiss temperatures (S + 1)/S times as large as these classical ones.", "An element's sites are numbered as they come in the structure.", "The remaining notes are on the crystal's structure and ground state.", "r²SCAN can choose the wrong magnetic order, or give one to a crystal that really has none."], "caution": "The crystal's structure or ground state is in some doubt; see the notes after the results.", "values": {"curie_temperature_K": null, "mean_field_temperature_K": null, "curie_weiss_temperature_K": -0.11, "model_keeps_the_order": false, "magnon_bandwidth_meV": null, "mean_spins_with_what_they_induce_μB": {"Ag1": 1.0}, "chief_couplings": [{"pair": "Ag1–Ag1", "distance_Å": 6.51, "neighbours": 2, "J_meV": 0.03}, {"pair": "Ag1–Ag1", "distance_Å": 7.26, "neighbours": 4, "J_meV": 0.01}, {"pair": "Ag1–Ag1", "distance_Å": 7.42, "neighbours": 4, "J_meV": -0.04}, {"pair": "Ag1–Ag1", "distance_Å": 7.52, "neighbours": 2, "J_meV": 0.02}]}, "structure": {"cell": {"a": 12.411, "b": 7.518, "c": 6.513, "beta": 119.65}, "sites": [["Ag", "2a", 0, 0, 0], ["Ag", "4i", 0.2681, 0, 0.5256], ["Ag", "4i", 0.3004, 0, 0.973], ["In", "4h", 0, 0.25, 0.5], ["F", "4i", 0.0927, 0, 0.6935], ["F", "4i", 0.494, 0, 0.6878], ["F", "8j", 0.0798, 0.1879, 0.2745], ["F", "8j", 0.1885, 0.3039, 0.726]], "relaxed_in": "r²SCAN", "starting_structure": "a calculated one from the Alexandria database"}, "ground_state": {"method": "r²SCAN", "program": "dft", "energy_above_hull_meV_per_atom": 57, "magnetic_order": "ferromagnetic", "kind_of_order_is_decided_in_this_method": false}, "notes_on_the_results": {"notes": ["They are fitted to E = −Σ J e·e over pairs of unit vectors, so a positive J favours parallel spins. There are 4 couplings, out to 7.5 Å, which take in those of longer bonds. The fit misses the energies by 0.01 meV per spin, where those energies span 0.23 meV per spin. Divalent silver is like divalent copper, for which KCuF₃ came out over four times too warm, and it has hardly been tested here. One of the orders lies 0.14 meV per spin below the calculated order.", "All of one atom's couplings add up to: Ag1 −0.03 meV.", "Cooled in UppASD, the model ends in another collinear order, 0.13 meV per spin below this order. In that state the Ag1–Ag1 pairs at 7.26 Å that are parallel in this order have a mean cosine of −1.00, and the Ag1–Ag1 pairs at 7.42 Å that are parallel in this order have a mean cosine of −1.00.", "In a classical Monte Carlo (UppASD) the cooled state orders at 0.64 K, against 0.91 K in mean field. Since that state isn't the collinear order that was calculated, neither of its temperatures is given as a value.", "The remaining notes are on the crystal's structure and ground state.", "The magnetic order is undecided, since the lowest states are too close to rank with confidence.", "Without a U, the gap in r²SCAN of a compound with moments on an open d shell can be several times too narrow."]}, "run_times": {"this_property": ["r²SCAN single point, 10 runs (38 atoms, spin-polarised): from 15 s (36 k-points) to 66 s (40 k-points) on 16 vCPUs, summing to 6.0 min.", "UppASD, classical Heisenberg Monte Carlo temperature scan with the model's ground state (1 spin and 6 couplings per cell, supercells of some thousands of spins): 29 s on 16 vCPUs (AMD EPYC).", "Together these used 1.7 vCPU-hours."]}}